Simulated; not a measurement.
{"formula": "Zn2SnTa2O8", "space_group": "C2/c", "property": "orbital make-up of the electronic states", "method": {"name": "r²SCAN, with Löwdin's projections of the states", "program": "our DFT code", "known_error": "In our tests on 61 crystals, our DFT code and VASP agreed within 0.05 eV on a centre and 1 point on a share nine times in ten, but another choice of orbitals often changes a share by 10 to 60% of itself, and typically moves a centre by 0.1 eV, or by 0.3 for an early metal's d and 0.7 for a metal's p."}, "notes": ["Our DFT code projects the states on free atoms' orbitals, made orthogonal by Löwdin's method, and our own script averages over energy, so counts and shares are approximate.", "A shell's centre is the mean energy of the middle 80% of its filled states, over all its element's atoms, and its marks are the means around their 10% and 90% points. Its count includes its share of the bonds, so a formally empty shell has one too.", "What a shell has below the lowest energy that is counted, as in the 2s bands of N, O and F, is left out, so its count can be short.", "In our tests against measurement (in arXiv:1505.05245 and arXiv:2007.11150), r²SCAN put the d states of Zn and Cd 1.6 to 3.2 eV too high.", "Energies are from the valence-band top, and states are counted down to −12 eV, or −17 for Zn 3d and Sn 5s. A shell may have gaps between its marks, so its centre is a mean and needn't be a level. Weight in a distant band can pull a mark far out, and the centre too.", "The shares of the highest filled and the lowest empty state are means over any states that are degenerate with them. Those within 0.3 eV can differ, since a flatter band nearby can outweigh that state.", "The rest of the states lies in shells that aren't named, such as most elements' outer s, or in no orbital, as between the atoms. At the lowest empty state it is so large that the named shells are a poor description. Most metals' empty p shells aren't projected on, so their neighbours' counts and shares take in part of that weight.", "These states are calculated without spin–orbit coupling, which would split Sn 5p and Ta 5d.", "The remaining notes are on the crystal's structure and ground state.", "The gap in r²SCAN is typically 20 to 30% too narrow, by our tests."], "structure": {"cell": {"a": 20.809, "b": 5.871, "c": 5.381, "beta": 92.55}, "sites": [["Zn", "8f", 0.2211, 0.151, 0.2226], ["Sn", "4e", 0, 0.185, 0.25], ["Ta", "8f", 0.126, 0.3408, 0.7149], ["O", "8f", 0.0692, 0.1136, 0.6157], ["O", "8f", 0.0822, 0.4126, 0.0193], ["O", "8f", 0.1825, 0.3877, 0.4173], ["O", "8f", 0.199, 0.1496, 0.8539]], "relaxed_in": "r²SCAN", "starting_structure": "a calculated one from the Materials Project"}, "values": {"filled_shells": {"Zn 3d": {"electrons_per_atom": 9.9, "centre_eV": -5.78, "lower_mark_eV": -6.9, "upper_mark_eV": -3.6}, "Sn 5s": {"electrons_per_atom": 1.8, "centre_eV": -3.6, "lower_mark_eV": -7.4, "upper_mark_eV": -0.1}, "Sn 5p": {"electrons_per_atom": 0.9, "centre_eV": -4.53, "lower_mark_eV": -6.3, "upper_mark_eV": -1.8}, "Ta 5d": {"electrons_per_atom": 2.3, "centre_eV": -5.02, "lower_mark_eV": -6.9, "upper_mark_eV": -2.6}, "O 2p": {"electrons_per_atom": 5.0, "centre_eV": -3.91, "lower_mark_eV": -6.7, "upper_mark_eV": -2.0}}, "shares_within_0.3_eV_of_the_valence_band_top_percent": {"O 2p": 44, "Sn 5s": 39, "Ta 5d": 8, "Sn 5p": 3, "the rest": 6}, "shares_within_0.3_eV_of_the_conduction_band_bottom_percent": {"Ta 5d": 72, "O 2p": 11, "Sn 5p": 6, "the rest": 11}, "shares_of_the_highest_filled_state_percent": {"O 2p": 45, "Sn 5s": 39, "Ta 5d": 7, "Sn 5p": 4, "the rest": 4}, "shares_of_the_lowest_empty_state_percent": {"Ta 5d": 20, "Sn 5p": 11, "O 2p": 9, "the rest": 60}}, "ground_state": {"method": "r²SCAN", "program": "our DFT code", "energy_above_hull_meV_per_atom": 73, "magnetic_order": "none"}, "run_times": {"this_property": ["Our DFT code, r²SCAN single point with density of states (26 atoms, 5×5×5 k-mesh, 1,100-point k-mesh for the density of states): 83 s on 16 vCPUs (AMD EPYC)."]}}